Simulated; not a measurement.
{"formula": "MgHf2Rh2", "space_group": "P4/mbm", "property": "optical response and colour of a metal", "method": {"name": "r²SCAN", "program": "dft", "known_error": "In our tests on 21 metals, its reflectance near 633 nm missed the measured one by 4 percentage points in the median, but by 19 to 28 in copper, TiN and AuAl₂, and in an earlier test by 38 in VN."}, "notes": ["The spectrum is that of independent particles, without local fields or spin–orbit coupling. The free electrons' damping isn't calculated, but taken as 0.1 eV. The transitions between bands are smeared by 0.1 eV, and their lifetimes, which would smooth peaks and dips, are left out.", "A reflectance is a flat surface's at normal incidence, and the colour is that of its mirror reflection in daylight. They and ε are means over polarisations. The film is free-standing and has that mean ε, and the sunlight is AM1.5G. The sphere is far smaller than the wavelength, and a value for a range is a mean over photon energy. The dip is the lowest clear local minimum from 390 to 750 nm, and its place is only rough.", "The lowest plasmon is taken as the first energy at which ε₁ rises through zero with an ε₂ under 2, or under 5 if that zero is sharp. The strongest peak of energy loss can lie far higher. Over 8 eV ε₁ often grazes zero, so the plasmon can be many eV wide, and another zero could have counted. Its energy hasn't been tested against measurement."], "structure": {"cell": {"a": 7.664, "c": 3.131}, "sites": [["Mg", "2a", 0, 0, 0], ["Hf", "4h", 0.1557, 0.6557, 0.5], ["Rh", "4g", 0.3603, 0.8603, 0]], "relaxed_in": "r²SCAN", "starting_structure": "a calculated one from the Alexandria database"}, "values": {"unscreened_plasma_energy_of_free_electrons_eV": 3.9, "least_unscreened_plasma_energy_over_polarisations_eV": 3.28, "polarisation_of_plasmon_and_onset": "across c", "lowest_plasmon_eV": 12.98, "interband_onset_eV": null, "reflectance_percent": {"450 nm": 47, "550 nm": 44, "633 nm": 42, "650 nm": 42}, "permittivity_at_633_nm": {"ε1": 3.7, "ε2": 13}, "dip_in_reflectance": {"wavelength_nm": 610, "reflectance_percent": 42}, "interband_ε2": {"0.5 eV": 78, "0.75 eV": 41, "1 eV": 27, "1.25 eV": 21, "1.5 eV": 15, "2 eV": 13, "3 eV": 13, "5 eV": 11}, "colour_CIELAB": {"L*": 72, "a*": -3, "b*": -3, "C*": 4}, "sunlight_absorbed_by_an_opaque_piece_percent": 45, "daylight_through_a_10_nm_film_percent": 29, "width_of_hyperbolic_range_eV": 0.0, "absorption_of_a_small_sphere_in_water_um2_per_um3": {"400 to 700 nm": 15, "700 to 1350 nm": 7.9}, "mean_interband_ε2_from_800_to_2500_nm": 32}, "ground_state": {"method": "r²SCAN", "program": "dft", "energy_above_hull_meV_per_atom": 61, "magnetic_order": "none"}, "notes_on_the_results": {"notes": ["The free electrons' plasma energy is 3.90 eV (4.2 across c and 3.3 along c). The plasmon is given for light polarised across c, where the crystal conducts best. That polarisation's ε₁ first rises through zero at 1.73 eV, but with an ε₂ of 11 that is too damped to count as a plasmon. The lowest zero that is sharp, or has little loss, is the plasmon at 12.98 eV.", "Up to 8 eV, the mean ε₂ of the transitions between bands has a local peak of 17 at 2.5 eV. For light polarised across c, the ε₂ of the transitions between bands is already over 1 at 0.3 eV, the lowest energy that is looked at, so no onset is given. A clear window, in which it stays under 1 just above the plasmon, is looked for only where the plasmon lies under 5 eV.", "At 633 nm, depending on the polarisation, it reflects 39% across c and 48% along c, a contrast of 9 points.", "Between 0.5 and 5 eV, a small sphere of it in water absorbs with its most prominent peak at 1.73 eV, where its cross-section for each volume is 14 μm² per μm³ and ε is 0.01 + 11i. By 5 eV that cross-section has risen further, to 45. The sphere's plasmon needs ε₁ near −3.5 and a small ε₂.", "From 4.29 eV to 4.78 eV, ε₁ is negative for one polarisation and positive for another, and that is the widest of several such stretches. But to count as hyperbolic it has to be larger in size than ε₂ in both, and no such range is 0.05 eV wide. Within that stretch it comes nearest at 4.48 eV, where ε is 2.2 + 12i across c and −2.4 + 13i along c."]}, "run_times": {"this_property": ["r²SCAN single point with independent-particle optics (10 atoms, 350 k-points, 175-point k-mesh for the optics, 192 bands, k·p interpolation between the k-points): 2.4 min on 4 vCPUs (Intel Xeon)."]}}